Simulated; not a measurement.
{"formula": "AgCoO2", "space_group": "P6_3/mmc", "property": "point defect", "of": {"defect": "F on O's site", "site": ["O", "4e", 0, 0, 0.0861]}, "method": {"name": "r²SCAN supercell at one k-point, searched from several starting structures in PBEsol, corrected for its size, and set against HSE06's band edges", "program": "VASP 6.6.1, with our DFT code for the band edges and the permittivity, and pydefect 0.10.1 for the correction"}, "notes": ["Charges from +1 to −1 were calculated, in a supercell of 144 atoms whose images lie 8.6 Å apart. There, at one mean-value k-point, away from Γ, VASP relaxed eleven defect structures with PBEsol, and then, with r²SCAN, the best at each charge that the defect held. A relaxation stops, often at its first step in the second functional, once it is predicted to gain under 4 meV more in the first or 8 meV in the second, and that gain is counted. One that runs out of steps may have up to 50 meV left. The size correction (after Kumagai and Oba) uses a static permittivity of 11.2 to 13.1 by axis. Of two sites it is on the one that is lowest at a charge of +1, by 0.00 eV in PBEsol. Its other charges were started only there, and on another site its levels may differ.", "The remaining notes are on the crystal's structure and ground state.", "r²SCAN puts Cu's and Ag's filled d levels too high, so such a compound's gap is typically 0.8 to 1.5 eV too narrow, and can close."], "caution": "Some of these results are doubtful; see the notes after them.", "values": {"host_band_gap_eV": 2.76, "stable_charges": [1, 0], "further_charges_may_be_stable": true, "transition_levels": [{"charges": "+1/0", "above_valence_band_eV": 2.03, "below_conduction_band_eV": 0.73}], "formation_energy_with_fermi_level_at_valence_band_top_eV": {"+1": -0.34, "0": 1.69, "-1": 5.22}, "formation_energy_with_fermi_level_in_mid_gap_eV": 1.04, "growth_for_these_energies": {"favours_the_defect": "most", "chemical_potentials_from_elements_at_0_K_eV": {"F": -2.54, "O": -1.17}, "in_equilibrium_with": ["elemental Ag", "solid CoF₂ from the Materials Project"]}, "unpaired_electrons": {"+1": 0, "0": 1}, "capture_of_a_carrier": {"charge_before": 0, "captures": "hole", "zero_phonon_line_eV": 2.03, "relaxation_energy_eV": 0.07, "mean_phonon_energy_meV": null, "huang_rhys_factor": null, "classical_barrier_to_nonradiative_capture_eV": null, "emission_peak_if_radiative_eV": 1.95, "emission_width_at_300_K_eV": 0.15}}, "structure": {"cell": {"a": 2.859, "c": 24.565}, "sites": [["Ag", "2a", 0, 0, 0], ["Ag", "2c", "1/3", "2/3", 0.25], ["Co", "4f", "1/3", "2/3", 0.625], ["O", "4e", 0, 0, 0.0861], ["O", "4f", "1/3", "2/3", 0.1639]], "relaxed_in": "r²SCAN", "starting_structure": "a calculated one from the Materials Project"}, "ground_state": {"method": "r²SCAN", "program": "our DFT code", "energy_above_hull_meV_per_atom": 0, "magnetic_order": "none"}, "notes_on_the_results": {"notes": ["Aligned by the mean electrostatic potential, HSE06's valence-band top lies 1.18 eV below r²SCAN's, and its conduction-band bottom 0.53 eV above r²SCAN's, whose gap is 1.04 eV with the supercell's settings. Unless it is said below, a deep level stays put while those edges move, so its depth changes by that edge's shift.", "At a charge of +1, it has 3 Co at 2.00 Å and 1 Ag at 2.19 Å, where O had 3 Co at 1.91 Å and 1 Ag at 2.12 Å. At a charge of 0, with one unpaired electron and 64% of the atoms' spin on three Co, it has 3 Co at 2.01 to 2.04 Å and 1 Ag at 2.14 Å, where O had 3 Co at 1.91 Å and 1 Ag at 2.12 Å.", "At a charge of 0 the defect can capture a hole from the valence-band top, which frees 2.03 eV. The atoms then move, by 1.0 amu^½ Å in mass-weighted distance, and give 0.07 eV to phonons, so the emission peaks at 1.95 eV. They relax too little within the cell for the phonons' energy to be told from noise, but by a classical estimate the band is 0.15 eV wide at half its height at 300 K. As it came, that energy is 65 meV, for a Huang–Rhys factor of 1.2, which is only for information. The two states' parabolas cross 12.7 eV up, which is the classical barrier to capture without light. Any error in HSE06's gap passes into these energies. With so little relaxation the barrier can't be told from noise either. In our tests in GaN, this method's emission peaks were 0.15 to 0.9 eV too low.", "At a charge of −1 the extra electrons spread widely from each of the search's usual starting structures that settled in PBEsol, whose conduction band lies too low. So four distorted starting structures were relaxed again at a k-point where that band lies 0.44 eV higher. None gave a settled structure with those electrons localised in the gap. A DX centre isn't ruled out.", "F₂ and O₂ are taken as no richer than at 1000 K and 1 bar, and all else is at 0 K. With the Fermi level less than 0.34 eV above the valence-band top its energy is below zero, so it would form until it had pushed the Fermi level back.", "At a charge of −1, where it isn't stable, the last carriers may be the band's own, which only so small a cell holds near the defect. Only the nearest neighbours are listed, so longer bonds may be left out. The host's Co may turn high-spin beside a defect, which wasn't sought, so lower states may have been missed. HSE06 may make the gap of a non-magnetic compound of Co far too wide, as it does pyrite's by over 1 eV, so levels may lie nearer one edge or both than is given. The edges' error also passes into the formation energies of charged states, and of those with a shallow or localised carrier."], "on_the_method": {"known_error": "Twenty donors' levels were 0.15 eV from measured ones on average, but the seven deeper than 0.1 eV were 0.4 off and the worst 1.4; formation energies were 0.5 eV off for Schottky and Frenkel pairs, nearly all in halides, and a like calculation of neutral oxygen vacancies was 0.8 eV off."}}, "run_times": {"this_property": ["Our DFT code, r²SCAN single point (16 atoms, 64 k-points): 5 s on 4 vCPUs (AMD EPYC).", "Our DFT code, HSE06 single point with band energies (16 atoms, 200 k-points, bands at 4 k-points): 2.2 min on 16 vCPUs (Intel Xeon).", "Our DFT code, r²SCAN single point with band energies (16 atoms, 200 k-points, bands at 4 k-points): 9 s on 4 vCPUs (AMD EPYC).", "Our DFT code, r²SCAN DFPT Γ-point phonons, permittivity and Born charges with their ground state (16 atoms, 242 k-points, further k-points of its own for the field's response): 3.3 min on 16 vCPUs (Intel Xeon).", "pydefect, finite-size charge corrections, 18 runs: 2 to 6 s each on 4 vCPUs, summing to 50 s.", "Its runs, timed or not, include those on the perfect crystal, and any on an element, but not those behind its hull of competing phases."]}}